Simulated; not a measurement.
{"formula": "Cu2ZnSiSe2S2", "space_group": "C2", "property": "point defect", "of": {"defect": "N on S's site"}, "method": {"name": "r²SCAN supercell at one k-point, searched from several starting structures in PBEsol, corrected for its size, and set against HSE06's band edges", "program": "VASP 6.6.1, with our DFT code for the band edges and the permittivity, and pydefect 0.10.1 for the correction", "known_error": "Twenty-four acceptors' levels were 0.26 eV from measured ones on average, and mostly too deep, and localised holes were up to 0.8 eV too deep; formation energies were 0.5 eV off for Schottky and Frenkel pairs, nearly all in halides, and a like calculation of neutral oxygen vacancies was 0.8 eV off."}, "notes": ["Charges from +1 to −1 were calculated, in a supercell of 48 atoms whose images lie 10.1 Å apart. There, at one mean-value k-point, away from Γ, VASP relaxed eight defect structures with PBEsol, and then, with r²SCAN, the best at each charge that the defect held. A relaxation stops, often at its first step in the second functional, once it is predicted to gain under 4 meV more in the first or 8 meV in the second, and that gain is counted. One that runs out of steps may have up to 50 meV left. The size correction (after Kumagai and Oba) uses a static permittivity of 9.2 to 10.2 by axis.", "N₂ is taken as no richer than at 1000 K and 1 bar, and all else is at 0 K.", "Only the nearest neighbours are listed, so longer bonds may be left out.", "The remaining notes are on the crystal's structure and ground state.", "r²SCAN puts Cu's and Ag's filled d levels too high, so such a compound's gap is typically 0.6 to 1.1 eV too narrow, and can close."], "caution": "Some of these results are doubtful; see the notes after them.", "structure": {"cell": {"a": 12.006, "b": 5.363, "c": 5.373, "beta": 116.04}, "sites": [["Cu", "4c", 0.2502, 0, 0.2811], ["Zn", "2a", 0, 0.4911, 0], ["Si", "2b", 0, 0.0148, 0.5], ["Se", "4c", 0.1277, 0.7682, 0.8631], ["S", "4c", 0.1204, 0.2381, 0.3859]], "relaxed_in": "r²SCAN", "starting_structure": "a calculated one from the Open Quantum Materials Database"}, "values": {"host_band_gap_eV": 2.06, "stable_charges": [0, -1], "further_charges_may_be_stable": true, "transition_levels": [{"charges": "0/-1", "above_valence_band_eV": 0.59, "below_conduction_band_eV": 1.47, "kind": "hole localised at the defect"}], "formation_energy_with_fermi_level_at_valence_band_top_eV": {"0": 2.67, "-1": 3.25}, "formation_energy_with_fermi_level_in_mid_gap_eV": 2.22, "growth_for_these_energies": {"favours_the_defect": "most", "chemical_potentials_from_elements_at_0_K_eV": {"N": -2.0, "S": -1.0}, "in_equilibrium_with": ["the phases into which the crystal would decompose, in its place", "solid Cu₄Si from our own calculations", "solid ZnSe from the Materials Project", "solid Cu₃SiSe₄ from OQMD", "solid Cu₂ZnSiS₄ from the Materials Project", "solid SiSe₂ (structure by analogy)", "solid Si₃N₄ from the Materials Project"]}, "unpaired_electrons": {"0": 1, "-1": 0}, "capture_of_a_carrier": {"charge_before": 0, "captures": "electron", "zero_phonon_line_eV": 1.47, "relaxation_energy_eV": 0.16, "mean_phonon_energy_meV": 45, "huang_rhys_factor": null, "classical_barrier_to_nonradiative_capture_eV": 2.75, "emission_peak_if_radiative_eV": 1.31, "emission_width_at_300_K_eV": 0.24}}, "ground_state": {"method": "r²SCAN", "program": "our DFT code", "energy_above_hull_meV_per_atom": 10, "magnetic_order": "none"}, "notes_on_the_results": {"notes": ["Aligned by the mean electrostatic potential, HSE06's valence-band top lies 0.66 eV below r²SCAN's, and its conduction-band bottom 0.14 eV above r²SCAN's, whose gap is 1.25 eV with the supercell's settings. Unless it is said below, a deep level stays put while those edges move, so its depth changes by that edge's shift.", "At the level (0/−1) the hole is localised on a pair of Cu that were 2.88 Å apart. Its energy is taken from the orbital that it empties, in the distorted cell with that orbital filled, since r²SCAN would spread it out, and moves with the valence-band top from r²SCAN to HSE06. It isn't known whether the defect can turn positive, since no starting structure put a second hole into the first one's distortion.", "At a charge of −1, it has 1 Si at 1.69 Å, 1 Zn at 1.97 Å and 2 Cu at 1.99 Å, where S had 1 Si at 2.16 Å, 2 Cu at 2.27 Å and 1 Zn at 2.37 Å. At a charge of 0 the defect has the localised hole. It is shared by two Cu, which close from 2.88 to 2.68 Å and hold 31% of its orbital each.", "These energies put the crystal 10 meV per atom above its competing phases of other formulas, which is within the functional's error, so it is taken as level with them, which narrows the chemical potentials' range or fixes them.", "At a charge of 0 the defect can capture an electron from the conduction-band bottom, which frees 1.47 eV. The atoms then move, by 3.7 amu^½ Å in mass-weighted distance, and give 0.16 eV to phonons, so the emission peaks at 1.31 eV. Of that relaxation, 0.06 eV is the correction for the cell's size, mostly for the ions' polarisation beyond it. The motion and its forces are only those within the cell. By the forces that set off that motion, the phonons' mean energy is 45 meV, and so the Huang–Rhys factor is 3.5. That makes the band 0.20 eV wide at half its height in the cold, and 0.24 eV at 300 K. The two states' parabolas cross 2.8 eV up, which is the classical barrier to capture without light. Any error in HSE06's gap passes into these energies. Stiff modes rule the phonons' mean energy, and far softer ones the atoms' motion, so that Huang–Rhys factor can't be trusted. In our tests in GaN, this method's emission peaks were 0.15 to 0.9 eV too low."]}, "run_times": {"this_property": ["Our DFT code, r²SCAN single point (8 atoms, 60 k-points): 18 s on 4 vCPUs (AMD EPYC 7R13).", "Our DFT code, HSE06 single point with band energies (8 atoms, 5×5×5 k-mesh, bands at 2 k-points): 68 s on 16 vCPUs (AMD EPYC).", "Our DFT code, r²SCAN single point with band energies (8 atoms, 128 k-points, bands at 4 k-points): 18 s on 4 vCPUs (Intel Xeon 6975P-C).", "Our DFT code, r²SCAN DFPT Γ-point phonons, permittivity and Born charges with their ground state (8 atoms, 128 k-points, further k-points of its own for the field's response): 6 s on one H100 GPU.", "pydefect, finite-size charge corrections, 12 runs: 2 to 3 s each on 4 vCPUs, summing to 25 s.", "Its runs, timed or not, include those on the perfect crystal, and any on an element, but not those behind its hull of competing phases."]}}